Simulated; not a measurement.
{"formula": "FeRuIr4", "space_group": "Cmc2_1", "property": "Bader charges", "method": {"name": "r²SCAN, with Bader's analysis of the density", "program": "our DFT code", "known_error": "In our tests on over 100 crystals, our DFT code's and VASP's mean charges of an element differed by 0.01 e in the median, and by about 0.3 e at most, in perchlorates, where our DFT code's match a calculation with all the electrons."}, "notes": ["Sites are numbered by element in the order of the structure's list, and are given only where an element's atoms differ by 0.05 e or more.", "A Bader charge is not an oxidation state: in a salt it's usually smaller, and in an alloy it also counts how the atoms share the space.", "Our own script averages the atoms' charges, and gives any maximum of the density on a bond between two like atoms of a non-metal or metalloid to those atoms.", "Electrons between the atoms, as in an electride, count as an atom's unless the density has a maximum there.", "The values leave out spin–orbit coupling.", "The remaining notes are on the crystal's structure and ground state.", "r²SCAN puts the magnetic metals Cr, Fe and Co too low in energy beside many of their compounds, so one that has been made can seem unstable, most of all where that element is among its competing phases.", "r²SCAN can give a metal moments that are too large, or that the real one lacks, and can choose the wrong order."], "structure": {"cell": {"a": 2.714, "b": 14.001, "c": 8.725}, "sites": [["Fe", "4a", 0, 0.1682, 0], ["Ru", "4a", 0, 0.2782, 0.249], ["Ir", "4a", 0, 0.0564, 0.7526], ["Ir", "4a", 0, 0.1699, 0.4993], ["Ir", "4a", 0, 0.3855, 0.7471], ["Ir", "4a", 0, 0.4979, 0.5017]], "relaxed_in": "r²SCAN", "starting_structure": "a calculated one from the Alexandria database"}, "values": {"mean_charges_e": {"Fe": 0.74, "Ru": 0.12, "Ir": -0.22}, "charges_of_unlike_sites_e": {"Ir1": -0.19, "Ir2": -0.26, "Ir3": -0.27, "Ir4": -0.14}, "mean_basin_volumes_Å3": {"Fe": 9.6, "Ru": 13.4, "Ir": 15.0}}, "ground_state": {"method": "r²SCAN", "program": "our DFT code", "energy_above_hull_meV_per_atom": 71, "magnetic_order": "antiferromagnetic"}, "run_times": {"this_property": ["Our DFT code, r²SCAN single point with Bader charges (12 atoms, 540 k-points, spin-polarised): 2.9 min on 16 vCPUs (Intel Xeon)."]}}